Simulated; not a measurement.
{"formula": "Ba2Ca2BiSbSe", "space_group": "I4mm", "property": "band gap under pressure", "method": {"name": "r²SCAN+rVV10, from cells of slightly less and more volume with the shape and atoms relaxed, at 0 K", "program": "dft", "known_error": "In our tests of r²SCAN on nine mostly stiff crystals without moments, the gap's dE/d ln V was on average 1.0 eV from the measured one and its dE/dP 7 meV per GPa, though a soft crystal's error per GPa can be many times that."}, "notes": ["The remaining notes are on the crystal's structure and ground state.", "The ground state's two gaps alone don't show whether spin–orbit coupling has inverted the bands.", "Without spin–orbit coupling, the gap in r²SCAN+rVV10 of a compound of Pb, Bi or Po can be far wider than the real one, as it is in PbTe and Bi₂Te₃.", "With spin–orbit coupling a gap in r²SCAN+rVV10 is usually too narrow, unless the bands are inverted, so it needn't be nearer the real one than the gap without."], "caution": "Some of these results are doubtful; see the notes after them.", "structure": {"cell": {"a": 5.356, "c": 18.148}, "sites": [["Ba", "2a", 0, 0, 0], ["Ba", "2a", 0, 0, 0.3531], ["Ca", "4b", 0, 0.5, 0.1739], ["Bi", "2a", 0, 0, 0.8029], ["Sb", "2a", 0, 0, 0.5504], ["Se", "2a", 0, 0, 0.1766]], "relaxed_in": "r²SCAN+rVV10", "starting_structure": "a calculated one from the Open Quantum Materials Database"}, "values": {"gap_slope_with_pressure_meV_per_GPa": -49.8, "gap_slope_with_log_volume_eV": 1.77, "least_direct_gap_slope_with_log_volume_eV": 1.71, "hydrostatic_bulk_modulus_GPa": 35.4}, "ground_state": {"method": "r²SCAN+rVV10", "program": "dft", "energy_above_hull_meV_per_atom": 55, "band_gap_eV": 0.75, "band_gap_with_spin_orbit_eV": 0.4, "magnetic_order": "none"}, "notes_on_the_results": {"notes": ["With 2% less and more volume (steps of 0.02 in ln V), and the shape and atoms relaxed, the pressure changes by +0.74 and −0.68 GPa, which is a bulk modulus of 35.4 GPa. Each 1% of volume changes a by 0.32% and c by 0.35%.", "The r²SCAN+rVV10 gap changes by −37 meV when squeezed and by +34 meV when stretched, so dE/d ln V is 1.77 eV and dE/dP is −49.8 meV per GPa.", "The least direct gap changes by −35 meV when squeezed and by +33 meV when stretched, so its dE/d ln V is 1.71 eV and its dE/dP is −48.1 meV per GPa.", "Spin–orbit coupling may invert the bands, and these values, which leave it out, could then be far off."]}, "run_times": {"this_property": ["r²SCAN+rVV10 relaxation in a fixed cell, 5 runs (7 atoms, 147 k-points): from 4 s (1 step) to 13 s (4 steps) on 16 vCPUs, summing to 39 s.", "r²SCAN+rVV10 single point with band energies, 3 runs (7 atoms, 100 k-points): from 15 s (bands at 19 k-points) to 16 s (bands at 22 k-points) on 4 vCPUs (Intel Xeon), summing to 47 s.", "Together these used 14 vCPU-minutes."]}}